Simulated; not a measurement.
{"material": "amorphous SiO₂/largely crystalline HfO₂ with an oxide layer of 75% Po and 25% Dy", "family": "dipole layers between amorphous silica and largely crystalline hafnia", "design": {"dopant": "Dy", "codopant": "Po", "share": 75}, "added_cations_1e14_per_cm2": {"Dy": 1.81, "Po": 5.44}, "method": "Learned potentials made this structure. NEP89 quenched the two films, and PET-MAD relaxed them, and then, with every mass set to 25 u, melted the middle of the stack at 5000 K, held it at 3200 K for 4.5 ps, cooled it to 1400 K in 9 ps and then to 100 K, and relaxed it. r²SCAN in our DFT code at 500 eV (PAW, Γ point, dipole correction) then relaxed it for up to 12 steps, towards 0.12 eV/Å. Atoms tagged 0 stayed where the potentials put them, and those tagged 2 moved as one body. The undoped stacks' and crystalline oxides' values were calculated beforehand in our DFT code, with the same PAW files. A threshold shift is the vacuum step of a blank, which is the same stack with a layer of HfO₂, less this stack's. The learned potential is poor for open 4f shells, so it melted Y in place of Dy, and only the DFT relaxation tells the two apart. There Dy is trivalent, with its 4f electrons held in the core, so their levels are left out of the gap.", "check_against_measurements": "This method missed its check: for six elements, differences between mean shifts were 0.32 V off, where 0.25 was allowed and predicting no change gives 0.44. That supports a large change's direction, and not its size. The other quantities are unchecked. Measured with Dy alone, in other stacks: about −0.25 V from a 1 nm cap, of which an unknown share reached the interface (Van Elshocht et al., Journal of Vacuum Science and Technology B 27, 209, 2009). No measured shift was compared for Po.", "limits": "There is no silicon channel, gate metal or fixed charge, and the layer was put at the interface by hand. The potentials have no explicit long-range electrostatics. PET-MAD's energies favour large dipoles more than r²SCAN's do, so it probably exaggerates differences between layers. The slab's free faces can set its gap. The melt's height is fixed by an assumed volume for each oxide, which the added thickness mostly repeats.", "note": "This is one small glass. Its step scatters from glass to glass by 0.6 to 1.2 V, depending on the layer, so only the mean of many is a prediction. A state's shares are as our DFT code divides it among the atoms, and another division would give other shares.", "caution": "Some of these results are doubtful; see the notes after them.", "zero_of_the_shifts": "The blank only adds HfO₂ to HfO₂, which should shift nothing, yet its vacuum step lies 0.26 ± 0.05 V from that of the stack with no layer, for an unknown cause. So the zero of these shifts is unsure by about that much, and those from the blank were mostly more negative than the measured ones.", "threshold_shift_of_all_cells_V": {"mean": -0.756, "standard_error": 0.068, "cells": 127, "mean_from_the_stack_with_no_layer": -0.495}, "r2SCAN": {"vacuum_step_hafnia_less_silica_eV": -0.663, "slab_gap_eV": 3.139, "highest_filled_state_shares": {"O": 0.93, "Si": 0.01, "Hf": 0.02, "Dy": 0.02, "Po": 0.03}, "lowest_empty_state_shares": {"O": 0.45, "Si": 0.04, "Hf": 0.02, "Dy": 0.01, "Po": 0.48}, "threshold_shift_V": -0.689, "largest_force_left_eV_per_angstrom": 0.624, "dopants": {"Dy": {"effective_coordination_number": 5.83, "oxygen_bond_angstrom": 2.28, "share_of_its_oxygens_on_Si": 0.08, "share_of_its_oxygens_on_Hf": 0.58}, "Po": {"effective_coordination_number": 3.58, "oxygen_bond_angstrom": 2.069, "share_of_its_oxygens_on_Si": 0.18, "share_of_its_oxygens_on_Hf": 0.68}}, "Si_O_Si_bridges": 45, "oxygens_on_one_Si": 6, "O_O_bonds": 0}, "structure_from_the_learned_potentials": {"cell_angstrom": [10.5, 10.5, 29.0], "elements": "O O O O Si O O Si O Si O Si O O O O O Si Si O O Si Si Si O Si O O O Si O O O Si Si O O O Si O Si O O Si O Si O O Si O O O O O Si O O O O O O Si O Si Si O O O Si O O Si O O Hf O O O O O Hf O Hf Hf O O O Hf Hf O Hf Hf O O Hf Hf O O O O O O O O O Hf O O Hf Hf O O O O O O O Hf O O O Hf Hf Hf O Hf Hf O O O Hf O O O Hf O O O Hf O Hf O Hf O O O Dy O O O O O Po O Po Po O O Po O O Po Dy O O O Po", "tags": "11101010110011101010101001111111010100000111000000000001100111001111000111221212221211212222211111112212122121221211212111211122221221122111212211111111111111111111111", "positions_angstrom": [[2.652, 5.305, 11.102], [7.928, 8.28, 9.524], [6.706, 3.612, 13.344], [5.884, 2.443, 5.279], [1.07, 5.685, 10.739], [0.564, 1.267, 5.194], [6.578, 9.954, 11.263], [8.22, 1.629, 8.079], [8.685, 5.749, 8.952], [4.071, 5.286, 10.27], [4.979, 0.571, 7.044], [3.121, 4.092, 7.461], [4.322, 7.469, 12.787], [0.472, 9.24, 9.366], [1.471, 0.186, 11.345], [8.508, 2.124, 5.039], [9.937, 6.854, 14.426], [9.2, 8.319, 5.656], [1.497, 8.158, 8.794], [8.0, 7.351, 5.05], [5.444, 1.002, 9.468], [5.835, 0.018, 8.297], [8.064, 9.184, 10.906], [1.862, 1.843, 8.556], [3.276, 1.653, 5.41], [4.384, 7.844, 8.821], [6.461, 2.097, 11.441], [3.496, 4.813, 8.841], [8.679, 2.732, 9.314], [0.619, 5.975, 13.76], [7.834, 4.397, 11.057], [1.107, 6.728, 9.482], [7.012, 6.582, 7.327], [8.904, 4.336, 9.813], [3.934, 6.487, 5.948], [3.001, 8.552, 9.271], [9.583, 1.3, 7.276], [5.411, 6.386, 5.254], [4.66, 1.943, 6.228], [0.157, 7.94, 5.007], [6.974, 6.236, 5.726], [9.563, 10.389, 17.842], [2.926, 1.93, 9.775], [6.552, 3.688, 11.75], [1.915, 0.639, 7.464], [9.534, 1.0, 5.672], [1.792, 3.168, 7.593], [2.84, 7.321, 5.089], [8.152, 7.243, 8.287], [7.395, 0.229, 7.891], [2.162, 9.77, 5.203], [4.149, 7.168, 7.39], [7.429, 4.682, 5.407], [3.195, 5.057, 6.174], [1.643, 8.293, 5.586], [4.143, 0.651, 11.664], [4.779, 6.725, 9.935], [9.048, 9.944, 5.405], [7.467, 2.858, 7.321], [1.997, 6.288, 14.586], [5.155, 4.427, 11.16], [5.66, 0.793, 11.036], [4.41, 3.12, 7.318], [1.981, 0.748, 5.819], [2.664, 1.345, 11.292], [0.505, 1.444, 9.403], [5.514, 8.983, 8.63], [2.239, 2.436, 12.381], [7.337, 3.072, 5.713], [9.196, 7.953, 7.259], [1.437, 8.235, 7.183], [0.254, 0.07, 10.228], [3.489, 3.165, 20.255], [2.096, 10.11, 18.76], [2.146, 0.585, 23.566], [0.393, 6.984, 23.99], [2.098, 4.533, 17.127], [2.149, 9.832, 21.981], [6.136, 9.914, 17.762], [5.646, 9.839, 21.978], [9.145, 0.586, 23.563], [5.646, 7.312, 22.179], [2.344, 1.182, 20.011], [5.646, 0.589, 23.562], [0.321, 4.351, 13.972], [1.994, 1.611, 14.962], [5.646, 2.062, 22.172], [6.163, 2.622, 14.978], [7.397, 8.426, 22.461], [7.396, 4.544, 23.935], [5.646, 5.839, 23.566], [0.397, 3.172, 22.464], [3.897, 4.543, 23.938], [6.098, 2.137, 17.841], [5.082, 8.774, 16.56], [7.804, 1.149, 17.587], [5.289, 4.609, 18.824], [0.438, 3.492, 20.412], [1.855, 2.239, 18.413], [3.356, 10.207, 16.221], [0.396, 4.542, 23.935], [9.146, 7.307, 22.169], [2.404, 6.22, 19.038], [7.399, 6.986, 23.988], [0.35, 0.851, 20.374], [7.397, 3.176, 22.461], [2.146, 7.305, 22.175], [6.844, 7.994, 15.592], [3.895, 8.424, 22.465], [2.502, 6.434, 16.813], [7.396, 9.794, 23.936], [0.394, 9.791, 23.932], [7.942, 5.761, 19.561], [2.146, 2.055, 22.174], [7.218, 8.429, 20.336], [4.101, 8.529, 20.322], [3.894, 6.984, 23.993], [9.048, 4.14, 19.845], [9.147, 2.058, 22.174], [0.739, 7.353, 17.002], [8.34, 5.431, 16.449], [5.49, 2.769, 19.553], [3.895, 3.175, 22.463], [1.922, 4.243, 19.18], [7.326, 3.155, 20.361], [2.353, 8.228, 19.437], [2.146, 5.835, 23.567], [5.645, 4.59, 21.98], [3.895, 1.735, 23.99], [3.897, 9.793, 23.939], [6.508, 5.986, 16.082], [7.395, 1.736, 23.987], [9.144, 9.835, 21.978], [7.635, 0.487, 19.658], [5.907, 9.89, 19.799], [9.147, 4.584, 21.977], [0.396, 1.733, 23.993], [5.593, 4.22, 15.899], [9.58, 10.042, 19.893], [0.397, 8.487, 20.262], [9.146, 5.838, 23.561], [10.433, 4.989, 18.574], [0.397, 8.421, 22.461], [2.148, 4.584, 21.982], [7.516, 1.358, 15.65], [0.627, 6.308, 12.172], [1.227, 0.621, 16.925], [9.205, 10.391, 10.732], [3.437, 8.063, 17.655], [5.211, 9.563, 14.605], [0.453, 9.665, 15.318], [8.235, 8.302, 12.199], [9.752, 8.243, 15.97], [5.978, 7.076, 17.771], [3.45, 0.092, 14.256], [0.491, 2.283, 13.803], [4.483, 0.877, 19.889], [4.604, 1.716, 14.307], [6.021, 6.317, 19.682], [8.883, 2.963, 17.998], [10.23, 2.197, 15.757], [10.0, 4.232, 16.691], [6.429, 8.16, 13.408], [10.489, 4.502, 10.346], [4.285, 6.684, 15.683], [6.227, 6.072, 14.0], [4.148, 5.786, 13.774]]}, "structure_after_r2SCAN": {"cell_angstrom": [10.5, 10.5, 29.0], "elements": "O O O O Si O O Si O Si O Si O O O O O Si Si O O Si Si Si O Si O O O Si O O O Si Si O O O Si O Si O O Si O Si O O Si O O O O O Si O O O O O O Si O Si Si O O O Si O O Si O O Hf O O O O O Hf O Hf Hf O O O Hf Hf O Hf Hf O O Hf Hf O O O O O O O O O Hf O O Hf Hf O O O O O O O Hf O O O Hf Hf Hf O Hf Hf O O O Hf O O O Hf O O O Hf O Hf O Hf O O O Dy O O O O O Po O Po Po O O Po O O Po Dy O O O Po", "tags": "11101010110011101010101001111111010100000111000000000001100111001111000111221212221211212222211111112212122121221211212111211122221221122111212211111111111111111111111", "positions_angstrom": [[2.546, 5.398, 11.11], [7.938, 8.286, 9.528], [6.598, 3.907, 13.352], [5.884, 2.443, 5.279], [0.964, 5.792, 10.776], [0.564, 1.267, 5.194], [6.626, 10.014, 11.239], [8.22, 1.629, 8.079], [8.681, 5.755, 8.935], [3.969, 5.314, 10.286], [4.979, 0.571, 7.044], [3.121, 4.092, 7.461], [4.355, 7.714, 12.719], [0.451, 9.296, 9.316], [1.504, 0.175, 11.31], [8.508, 2.124, 5.039], [9.882, 6.941, 14.633], [9.2, 8.319, 5.656], [1.462, 8.184, 8.789], [8.0, 7.351, 5.05], [5.552, 1.071, 9.454], [5.835, 0.018, 8.297], [8.094, 9.213, 10.9], [1.862, 1.843, 8.556], [3.276, 1.653, 5.41], [4.35, 7.852, 8.825], [6.424, 2.158, 11.558], [3.427, 4.807, 8.857], [8.676, 2.738, 9.321], [0.568, 6.22, 13.766], [7.705, 4.437, 10.99], [1.014, 6.772, 9.466], [7.012, 6.582, 7.327], [8.85, 4.354, 9.827], [3.934, 6.487, 5.948], [2.967, 8.556, 9.272], [9.583, 1.3, 7.276], [5.411, 6.386, 5.254], [4.66, 1.943, 6.228], [0.157, 7.94, 5.007], [6.974, 6.236, 5.726], [9.446, 10.636, 17.592], [2.967, 1.889, 9.726], [6.449, 3.774, 11.78], [1.915, 0.639, 7.464], [9.534, 1.0, 5.672], [1.792, 3.168, 7.593], [2.84, 7.321, 5.089], [8.152, 7.243, 8.287], [7.395, 0.229, 7.891], [2.162, 9.77, 5.203], [4.149, 7.168, 7.39], [7.429, 4.682, 5.407], [3.195, 5.057, 6.174], [1.643, 8.293, 5.586], [4.18, 0.665, 11.614], [4.723, 6.723, 9.925], [9.048, 9.944, 5.405], [7.467, 2.858, 7.321], [1.945, 6.719, 14.491], [5.031, 4.436, 11.16], [5.704, 0.852, 11.032], [4.41, 3.12, 7.318], [1.981, 0.748, 5.819], [2.693, 1.334, 11.248], [0.511, 1.489, 9.416], [5.479, 9.0, 8.661], [2.272, 2.441, 12.318], [7.337, 3.072, 5.713], [9.196, 7.953, 7.259], [1.437, 8.235, 7.183], [0.268, 0.098, 10.22], [3.488, 3.783, 19.966], [2.159, 10.612, 18.664], [2.131, 1.167, 23.379], [0.379, 7.565, 23.804], [2.083, 5.099, 16.897], [2.135, 10.413, 21.795], [6.125, 10.434, 17.597], [5.632, 10.421, 21.792], [9.13, 1.168, 23.377], [5.632, 7.894, 21.992], [2.296, 1.747, 19.834], [5.631, 1.17, 23.376], [0.461, 4.56, 13.919], [2.072, 2.054, 14.938], [5.631, 2.644, 21.986], [6.168, 3.16, 15.186], [7.383, 9.007, 22.275], [7.382, 5.125, 23.749], [5.631, 6.42, 23.38], [0.383, 3.753, 22.277], [3.883, 5.124, 23.752], [6.048, 2.693, 17.451], [5.079, 9.166, 16.454], [7.715, 1.425, 17.387], [5.46, 5.215, 18.433], [0.431, 4.004, 20.203], [1.815, 2.698, 18.178], [3.33, 10.551, 16.129], [0.382, 5.123, 23.749], [9.132, 7.889, 21.983], [2.17, 6.747, 18.877], [7.385, 7.567, 23.802], [0.28, 1.344, 20.056], [7.382, 3.757, 22.275], [2.132, 7.886, 21.989], [6.824, 8.226, 15.566], [3.88, 9.005, 22.279], [2.382, 7.007, 16.652], [7.382, 10.375, 23.75], [0.38, 10.372, 23.746], [8.027, 6.256, 19.194], [2.132, 2.636, 21.988], [7.203, 8.943, 20.14], [4.115, 9.056, 20.162], [3.88, 7.566, 23.807], [9.042, 4.576, 19.632], [9.133, 2.639, 21.988], [0.779, 8.295, 16.859], [7.608, 4.788, 16.009], [5.459, 3.354, 19.208], [3.881, 3.756, 22.277], [1.841, 4.752, 18.874], [7.239, 3.741, 20.143], [2.326, 8.717, 19.343], [2.131, 6.416, 23.381], [5.631, 5.172, 21.794], [3.881, 2.316, 23.803], [3.883, 10.374, 23.752], [6.197, 6.24, 16.166], [7.381, 2.318, 23.801], [9.129, 10.416, 21.792], [7.56, 1.009, 19.51], [5.824, 10.414, 19.659], [9.133, 5.166, 21.791], [0.382, 2.314, 23.807], [5.003, 4.736, 15.688], [9.493, 10.505, 19.72], [0.359, 9.03, 20.106], [9.131, 6.419, 23.375], [10.296, 5.349, 18.199], [0.383, 9.002, 22.274], [2.134, 5.165, 21.796], [7.576, 1.739, 15.479], [0.516, 6.53, 12.162], [1.266, 0.976, 16.825], [9.22, 10.427, 10.714], [3.456, 8.48, 17.616], [5.248, 9.896, 14.502], [0.314, 10.266, 14.898], [8.275, 8.374, 12.217], [9.731, 8.848, 15.745], [5.998, 7.661, 17.75], [3.565, 0.539, 14.197], [0.561, 2.49, 13.788], [4.488, 1.466, 19.648], [4.741, 2.09, 14.414], [6.151, 6.834, 19.587], [8.855, 3.201, 17.936], [10.262, 2.525, 15.738], [9.633, 4.437, 16.409], [6.403, 8.365, 13.387], [10.401, 4.57, 10.442], [4.208, 7.209, 15.609], [6.158, 6.324, 14.065], [4.107, 6.066, 13.781]]}, "notes_on_the_results": {"known_limit": "Where our DFT code holds a lanthanide's 4f shell in the core, it uses pslibrary's PAW files with an added f projector. That projector was set by agreement with VASP, so a repeat in VASP isn't wholly independent. "}, "run_times": ["melt and quench of 2 cells with the learned potential PET-MAD, 64 runs (167 atoms): 2,096 to 4,806 s each on 4 vCPUs (AMD EPYC, Intel Xeon).", "r²SCAN relaxation in our DFT code, 128 runs (167 atoms): 538 to 2,374 s each on 16 vCPUs (AMD EPYC, Intel Xeon).", "HSE06 single point in our DFT code, 4 runs (167 atoms): 766 to 1,958 s each on 16 vCPUs (AMD EPYC, Intel Xeon)."]}